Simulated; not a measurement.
{"formula": "Cs3LiTi7O16", "space_group": "P1", "property": "point defect", "of": {"defect": "V on Li's site"}, "method": {"name": "HSE06 supercell at one k-point, with the atoms held where r²SCAN left them after a search in PBEsol, and corrected for its size", "program": "VASP 6.6.1, with our DFT code for the band gap and the permittivities, and pydefect 0.10.1 for the correction", "known_error": "Twelve levels of V to Ni in five semiconductors, none an oxide or halide, lay 0.2 eV too near the valence band on average and up to 0.75."}, "notes": ["Charges from +4 to 0 were calculated, in a supercell of 81 atoms whose images lie 10.3 Å apart. There, at one mean-value k-point, away from Γ, VASP relaxed 26 defect structures with PBEsol, and then, with r²SCAN, the best at each charge that the defect held. A relaxation stops, often at its first step in the second functional, once it is predicted to gain under 4 meV more in the first or 8 meV in the second, and that gain is counted. One that runs out of steps may have up to 50 meV left. The size correction (after Kumagai and Oba) uses a static permittivity of 9 to 55 by axis.", "VASP then ran HSE06 on five of the defect's structures and on the perfect cell, with the atoms held. Those are the states that were stable in r²SCAN or might become so, with any other spin that lay lowest in PBEsol but that neither of the two could hold, and the hybrid hasn't tested any other charge. The valence-band top is the perfect cell's highest level, moved by r²SCAN's step from its k-point to the true top, and the gap of 4.6 eV is HSE06's by our DFT code.", "Only the nearest neighbours are listed, so longer bonds may be left out.", "In such a compound of Ti, HSE06's gap may be too wide as well as too narrow, and the levels' depths err with it.", "The remaining notes are on the crystal's structure and ground state.", "In a wide-gap oxide of Ti, V, Nb, Ta, Mo or W, the gap in r²SCAN is typically 0 to 15% below the measured edge of absorption, by our tests."], "caution": "Some of these results are doubtful; see the notes after them.", "structure": {"cell": {"a": 7.06, "b": 7.089, "c": 8.819, "alpha": 103.73, "beta": 89.93, "gamma": 114.7}, "sites": [["Cs", "1a", 0, 0, 0], ["Cs", "1a", 0.311, 0.6888, 1.0077], ["Cs", "1a", 0.6946, 0.318, 1.0157], ["Li", "1a", 0.0445, 0.6405, 0.3747], ["Ti", "1a", -0.0431, 0.3567, 0.6179], ["Ti", "1a", 0.2035, 0.0981, 0.6194], ["Ti", "1a", 0.285, 0.3971, 0.3735], ["Ti", "1a", 0.449, 0.8498, 0.6183], ["Ti", "1a", 0.5464, 0.145, 0.3906], ["Ti", "1a", 0.7107, 0.6037, 0.6191], ["Ti", "1a", 0.803, 0.8811, 0.3741], ["O", "1a", 0.0545, 0.1639, 0.4429], ["O", "1a", 0.1521, 0.4391, 0.2325], ["O", "1a", 0.0967, 0.272, 0.752], ["O", "1a", 0.2063, 0.5736, 0.5653], ["O", "1a", 0.3134, 0.9241, 0.4522], ["O", "1a", 0.3347, 1.0096, 0.7559], ["O", "1a", 0.3989, 0.2137, 0.2563], ["O", "1a", 0.4502, 0.3349, 0.5756], ["O", "1a", 0.5532, 0.6628, 0.4389], ["O", "1a", 0.6023, 0.7772, 0.7509], ["O", "1a", 0.6567, 0.9834, 0.2566], ["O", "1a", 0.6967, 0.0887, 0.5751], ["O", "1a", 0.7976, 0.4111, 0.4523], ["O", "1a", 0.8911, 0.7357, 0.233], ["O", "1a", 0.8667, 0.5418, 0.7556], ["O", "1a", 0.9388, 0.8413, 0.565]], "relaxed_in": "r²SCAN", "starting_structure": "a guess, made by putting other elements into another crystal's structure, and relaxing or resizing it with learned potentials"}, "values": {"host_band_gap_eV": 4.56, "stable_charges": [4, 3, 2, 1, 0], "further_charges_may_be_stable": true, "transition_levels": [{"charges": "+4/+3", "above_valence_band_eV": 1.63, "below_conduction_band_eV": 2.93}, {"charges": "+3/+2", "above_valence_band_eV": 2.27, "below_conduction_band_eV": 2.28}, {"charges": "+2/+1", "above_valence_band_eV": 3.94, "below_conduction_band_eV": 0.62}, {"charges": "+1/0", "above_valence_band_eV": null, "below_conduction_band_eV": null}]}, "ground_state": {"method": "r²SCAN", "program": "our DFT code", "energy_above_hull_meV_per_atom": 0, "magnetic_order": "none"}, "notes_on_the_results": {"notes": ["A carrier is widely spread in the hybrid. In so small a cell its exchange with itself and the size correction then make its level too deep, so that isn't settled.", "As the Fermi level rises through the gap, the defect's charge goes from +4 to +3, then +2, then +1, then 0. (+4/+3) lies 1.63 eV above the valence-band top and 2.93 eV below the conduction-band bottom. (+3/+2) lies 2.27 eV above the valence-band top and 2.28 eV below the conduction-band bottom. (+2/+1) lies 3.94 eV above the valence-band top and 0.62 eV below the conduction-band bottom. (+1/0) isn't settled, and came out 4.22 eV above the valence-band top and 0.34 eV below the conduction-band bottom. No negative state was found to be stable in the gap.", "Counting from the valence-band top, the study from r²SCAN's energies, in the same gap, has (+4/+3) at 2.12 eV; (+3/+2) at 2.58 eV; (+2/+1) at 3.67 eV; (+1/0) at 4.46 eV.", "At a charge of +4, it has 6 O at 1.73 to 2.14 Å, where Li had 6 O at 2.05 to 2.28 Å. At a charge of +3, with one unpaired electron and 89% of the atoms' spin on one V, it has 6 O at 1.76 to 2.14 Å, where Li had 6 O at 2.05 to 2.28 Å. At a charge of +2, with two unpaired electrons and 96% of the atoms' spin on one V, it has 6 O at 1.97 to 2.11 Å, where Li had 6 O at 2.05 to 2.28 Å. At a charge of +1, with three unpaired electrons and 87% of the atoms' spin on one V, it has 6 O at 2.02 to 2.10 Å, where Li had 6 O at 2.05 to 2.28 Å. At a charge of 0, with four unpaired electrons and 60% of the atoms' spin on one V, it has 6 O at 2.03 to 2.09 Å, where Li had 6 O at 2.05 to 2.28 Å.", "At a charge of +4, HSE06 leaves a force of 1.0 eV/Å, net of any in the perfect cell, on an atom, so that state might gain up to some tenths of an eV by relaxing. At a charge of 0 a carrier has a wide orbital, which in so small a cell gains up to 0.11 eV too much by exchange with itself, so it may be bound that much less.", "Where V has a partly filled d or f shell, its levels are less sure, since its structures and spins come from semilocal functionals, and a hybrid too can misplace such a shell. No run was made at a negative charge, since the search stops where PBEsol shows no level of the defect's own for more electrons, so such a state isn't ruled out.", "The remaining notes are on the crystal's structure and ground state.", "The crystal's relaxation moved far from the starting structure."]}, "run_times": {"this_property": ["Our DFT code, r²SCAN single point (27 atoms, 24 k-points): 28 s on 4 vCPUs (Intel Xeon).", "Our DFT code, HSE06 single point with band energies (27 atoms, 18 k-points, bands at 4 k-points): 3.1 min on 16 vCPUs (Intel Xeon).", "Our DFT code, r²SCAN single point with band energies (27 atoms, 48 k-points, bands at 4 k-points): 10 s on 16 vCPUs (AMD EPYC).", "Our DFT code, r²SCAN DFPT Γ-point phonons, permittivity and Born charges with their ground state (27 atoms, 24 k-points, further k-points of its own for the field's response): 76 s on 16 vCPUs (AMD EPYC).", "pydefect, finite-size charge corrections, 27 runs: 2 to 4 s each on 4 vCPUs (AMD EPYC), summing to 79 s.", "Its runs, timed or not, include those on the perfect crystal, and the semilocal search for the defect's structures."]}}